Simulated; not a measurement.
{"formula": "LiSrInO3", "space_group": "P2_1/m", "property": "spin–orbit splittings at the band edges", "method": {"name": "r²SCAN with spin–orbit coupling", "program": "dft", "known_error": "In our tests on 11 semiconductors with no atom heavier than tellurium, r²SCAN's split-off energies were typically 5% under the measured ones (in Carrier and Wei, arXiv:cond-mat/0403409), while its gaps are usually too narrow, and its spin splittings have had only one test against measurement (Sakano et al., arXiv:1205.3005)."}, "notes": ["The bands, and so the gap, were made self-consistent with spin–orbit coupling, with no atom moved.", "The crystal has an inversion, which with time reversal keeps every level twofold, so no band's spins are split.", "Coordinates of k are in the reciprocal axes of the conventional cell.", "The remaining notes are on the crystal's structure and ground state.", "The gap in r²SCAN is typically 20 to 30% too narrow, by our tests."], "values": {"r²SCAN_gap_without_the_coupling_eV": 3.33, "r²SCAN_gap_with_the_coupling_eV": 3.33, "valence_top_at": "near k = (0.21, 0.14, −0.08)", "conduction_bottom_at": "Γ", "valence_spin_splitting_meV": 0, "valence_spin_splitting_coefficient_α_eV_Å": 0, "conduction_spin_splitting_meV": 0, "conduction_spin_splitting_coefficient_α_eV_Å": 0}, "structure": {"cell": {"a": 6.9, "b": 3.321, "c": 7.061, "beta": 104.86}, "sites": [["Li", "2e", 0.0878, 0.25, 0.0921], ["Sr", "2e", 0.1952, 0.25, 0.7363], ["In", "2e", 0.6688, 0.25, 0.6664], ["O", "2e", 0.1217, 0.25, 0.363], ["O", "2e", 0.5517, 0.25, 0.3445], ["O", "2e", 0.8088, 0.25, 0.9758]], "relaxed_in": "r²SCAN", "starting_structure": "a calculated one from the Alexandria database"}, "ground_state": {"method": "r²SCAN", "program": "dft", "energy_above_hull_meV_per_atom": 29, "magnetic_order": "none"}, "notes_on_the_results": {"notes": ["Without the coupling, neither edge is a threefold level that lies clear of the other bands, so no split-off energy is given."]}, "run_times": {"this_property": ["r²SCAN+SOC single point with band energies (12 atoms, 60 k-points, with a search for the band edges over many further k-points): 9 s on 16 vCPUs (Intel Xeon)."]}}